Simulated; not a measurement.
{"formula": "Ba2ZnWO6", "space_group": "Fm-3m", "property": "relaxed structure and ground state", "method": {"name": "SCAN", "program": "VASP 6.6.1", "in_general": "The crystal is relaxed with density functional theory in VASP, a plane-wave PAW code, using SCAN, a meta-GGA functional, with spin. DFT starts from a learned potential's guess (PET-MAD or PET-OMat) where that lies near the starting structure, and from the starting structure too where the guess goes far. A few collinear magnetic orders are tried wherever a moment survives, and the relaxation keeps the starting symmetry unless such an order lowers it. All this is at 0 K, for perfectly ordered crystals, without zero-point energy, spin–orbit coupling, a Hubbard U or long-range dispersion forces. VASP gives the energies, forces and stresses, and our own optimiser moves the atoms and the cell, with the stress corrected for the finite cutoff."}, "values": {"volume_Å3_per_atom": 13.34, "density_g_per_cm3": 7.72, "formation_energy_eV_per_atom": -2.698, "band_gap_eV": 3.43, "least_direct_gap_eV": 3.54, "magnetic_order": "none"}, "structure": {"cell": {"a": 8.11}, "sites": [["Ba", "8c", 0.25, 0.25, 0.25], ["Zn", "4a", 0, 0, 0], ["W", "4b", 0.5, 0.5, 0.5], ["O", "24e", 0.2628, 0, 0]], "relaxed_in": "SCAN", "starting_structure": "a calculated one from the Materials Project", "before_relaxation": {"space_group": "Fm-3m", "cell": {"a": 8.261}, "sites": [["Ba", "8c", 0.25, 0.25, 0.25], ["Zn", "4a", 0, 0, 0], ["W", "4b", 0.5, 0.5, 0.5], ["O", "24e", 0.2623, 0, 0]]}}, "notes_on_the_results": {"notes": ["Relaxed Ba₂ZnWO₆: space group Fm-3m, 10 atoms in the primitive cell, 13.34 Å³ per atom, 7.72 g/cm³", "Neighbours: Ba has 12 O at 2.87 Å [BaO₁₂ cuboctahedron]. Zn has 6 O at 2.13 Å [ZnO₆ octahedron]. W has 6 O at 1.92 Å [WO₆ octahedron]. O has 1 W at 1.92 Å, 1 Zn at 2.13 Å (W–O–Zn 180°) and 4 Ba at 2.87 Å. The shortest Ba–Zn distance is 3.51 Å and Ba–W 3.51 Å.", "Formation energy: −2.698 eV per atom, from bcc Ba (space group Im-3m), hcp Zn (space group P6_3/mmc), bcc W (space group Im-3m) and O₂ molecules.", "Magnetism: no moments survive from a start with parallel spins.", "Band gap (SCAN): 3.43 eV, indirect, from a point near k = (0.44, 0.44, 0.05) to X. The least direct gap is 3.54 eV, at X. Here k is in the reciprocal axes of the conventional cell."]}, "run_times": {"this_calculation": ["VASP, SCAN single point, 2 runs (10 atoms): 3.0 min (6×6×6 k-mesh) and 3.8 min (4×4×4 k-mesh, spin-polarised, light settings) on 4 vCPUs (AMD EPYC).", "The learned potential PET-OMat, finite-difference Hessian to precondition DFT's relaxation (10 atoms): 9 s on 4 vCPUs (AMD EPYC).", "VASP, SCAN relaxation (10 atoms, 4×4×4 k-mesh, 3 steps): 3.6 min on 16 vCPUs (AMD EPYC).", "VASP, SCAN single point with band energies (10 atoms, 4×4×4 k-mesh, bands at 67 k-points): 9.3 min on 4 vCPUs (AMD EPYC).", "Together these used 2.0 vCPU-hours."]}}